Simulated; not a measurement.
{"formula": "Na2MoO4", "space_group": "Fd-3m", "property": "the electronic and static permittivities, Born charges and optical vibrations at Γ", "method": {"name": "the dielectric response, starting from the crystal as relaxed in revPBE+D3", "program": "our DFT code", "run_in": "revPBE+D3", "as_run": ["Our DFT code calculated the response to a field and the vibrations at Γ by perturbation theory in revPBE+D3, for the relaxed crystal."], "by_quantity": ["birefringence: revPBE+D3, of the electrons alone, at long wavelengths; in size", "refractive index: revPBE+D3, of the electrons alone, at long wavelengths"], "in_general": "Perturbation theory gives the electronic permittivity and, except in most magnets, the Born charges. Where it can't take the ground state's functional, another stands in. Harmonic vibrations give the ions' part. Against measurements, r²SCAN's electronic permittivity was typically 5% off (HSE06's 2%), at worst 31% high or 66% low, and the top frequency 3%. Across 120 crystals, r²SCAN's static permittivity was typically 4% off below 20, and 21% above. Our DFT code gives the electrons' response and force constants. A repeat uses VASP. Our own scripts take slopes where runs give only forces or Berry phases, impose symmetry and sum rules, find the modes, and apply Gonze and Lee's formulas."}, "notes": ["Our DFT code calculated the response to a field and the vibrations at Γ by perturbation theory in revPBE+D3, for the relaxed crystal."], "values": {"electronic_permittivity": 2.87, "static_permittivity": 6.1, "refractive_index": 1.695, "birefringence": 0, "lowest_optical_vibration_at_Γ_in_cm⁻¹": 118, "highest_vibration_at_Γ_without_the_longitudinal_shift_in_cm⁻¹": 887, "highest_vibration_at_Γ_with_the_longitudinal_shift_in_cm⁻¹": 893}, "structure": {"origin_choice": 2, "cell": {"a": 9.119}, "sites": [["Na", "16c", 0, 0, 0], ["Mo", "8b", 0.375, 0.375, 0.375], ["O", "32e", 0.2621, 0.2621, 0.2621]], "relaxed_in": "revPBE+D3", "starting_structure": "a measured one from the Crystallography Open Database"}, "notes_on_the_results": {"notes": ["Electronic permittivity ε∞, with the ions held: 2.87. Well below the gap and above the vibrations, the mean gives a refractive index of 1.695.", "Born charges in e, as means over directions: Na +1.27 (principal values +0.76, +1.52 and +1.52), Mo +3.20, O −1.43 (principal values −2.60, −0.85 and −0.85).", "Static permittivity, with the ions free and the cell held: 6.08. Of the 3.20 that the ions add to the mean, 1.51 comes from the vibration at 226 cm⁻¹ (kinetic energy 91% Na), 0.74 from that at 175 cm⁻¹ (79% Na and 17% Mo) and 0.52 from that at 817 cm⁻¹ (79% O and 21% Mo). The polar vibrations' mean frequency, weighted by what each adds and taken over inverse squares, is 233 cm⁻¹.", "Optical vibrations at Γ, without the longitudinal shift, in cm⁻¹: 118 (×3), 121 (×3), 173 (×3), 175* (×3), 201 (×2), 226* (×3), 244 (×3), 284, 302 (×2), 306* (×3), 374 (×2), 381 (×3), 800 (×3), 817* (×3), 882, 887. Those marked * are infrared-active. The lowest one's kinetic energy is 71% Na and 29% O, and the highest one's 100% O. With the field that a long polar wave brings, the highest frequency in any direction is 893 cm⁻¹, and that vibration's kinetic energy is 80% O and 20% Mo."]}, "run_times": {"this_calculation": ["Our DFT code, revPBE+D3 DFPT Γ-point phonons, permittivity and Born charges with their ground state (14 atoms, 4×4×4 k-mesh): 41 s on 4 vCPUs (AMD EPYC)."]}}